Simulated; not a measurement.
{"formula": "SrPd3Ga2", "space_group": "P6/mmm", "property": "optical response and colour of a metal", "method": {"name": "r²SCAN", "program": "dft", "known_error": "In our tests on 21 metals, its reflectance near 633 nm missed the measured one by 4 percentage points in the median, but by 19 to 28 in copper, TiN and AuAl₂, and in an earlier test by 38 in VN."}, "notes": ["The spectrum is that of independent particles, without local fields or spin–orbit coupling. The free electrons' damping isn't calculated, but taken as 0.1 eV. The transitions between bands are smeared by 0.1 eV, and their lifetimes, which would smooth peaks and dips, are left out.", "A reflectance is a flat surface's at normal incidence, and the colour is that of its mirror reflection in daylight. They and ε are means over polarisations. The film is free-standing and has that mean ε, and the sunlight is AM1.5G. The sphere is far smaller than the wavelength, and a value for a range is a mean over photon energy.", "The lowest plasmon is taken as the first energy at which ε₁ rises through zero with an ε₂ under 2, or under 5 if that zero is sharp. The strongest peak of energy loss can lie far higher. Over 8 eV ε₁ often grazes zero, so the plasmon can be many eV wide, and another zero could have counted. Its energy hasn't been tested against measurement."], "values": {"unscreened_plasma_energy_of_free_electrons_eV": 5.01, "least_unscreened_plasma_energy_over_polarisations_eV": 2.57, "polarisation_of_plasmon_and_onset": "along c", "lowest_plasmon_eV": 12.52, "interband_onset_eV": null, "reflectance_percent": {"450 nm": 52, "550 nm": 66, "633 nm": 65, "650 nm": 65}, "permittivity_at_633_nm": {"ε1": -10, "ε2": 16}, "interband_ε2": {"0.5 eV": 42, "0.75 eV": 30, "1 eV": 29, "1.25 eV": 31, "1.5 eV": 25, "2 eV": 15, "3 eV": 6.9, "5 eV": 5.5}, "plasmonic_quality_−ε1/ε2_at_633_nm": 0.65, "colour_CIELAB": {"L*": 84, "a*": -3, "b*": 12, "C*": 12}, "sunlight_absorbed_by_an_opaque_piece_percent": 37, "daylight_through_a_10_nm_film_percent": 37, "width_of_hyperbolic_range_eV": 0.0, "absorption_of_a_small_sphere_in_water_um2_per_um3": {"400 to 700 nm": 24, "700 to 1350 nm": 4.7}, "mean_interband_ε2_from_800_to_2500_nm": 31}, "structure": {"cell": {"a": 5.694, "c": 3.941}, "sites": [["Sr", "1a", 0, 0, 0], ["Pd", "3g", 0.5, 0, 0.5], ["Ga", "2c", "1/3", "2/3", 0]], "relaxed_in": "r²SCAN", "starting_structure": "a calculated one from the Open Quantum Materials Database"}, "ground_state": {"method": "r²SCAN", "program": "dft", "energy_above_hull_meV_per_atom": 0, "magnetic_order": "none"}, "notes_on_the_results": {"notes": ["The free electrons' plasma energy is 5.01 eV (2.6 across c and 7.9 along c). The plasmon is given for light polarised along c, where the crystal conducts best. That polarisation's ε₁ first rises through zero at 4.66 eV, but with an ε₂ of 3.6 that is too damped to count as a plasmon. With such a loss a zero counts only if its width is under a fifth of its energy, and this one's width is 1.80 eV. The lowest zero that is sharp, or has little loss, is the plasmon at 12.52 eV.", "Up to 8 eV, the mean ε₂ of the transitions between bands has a local peak of 7.3 at 3.7 eV. For light polarised along c, the ε₂ of the transitions between bands is already over 1 at 0.3 eV, the lowest energy that is looked at, so no onset is given. A clear window, in which it stays under 1 just above the plasmon, is looked for only where the plasmon lies under 5 eV.", "At 633 nm, by axis, ε is −2.6 + 18i across c and −25 + 11i along c. Depending on the polarisation, it reflects 55% across c and 86% along c, a contrast of 31 points.", "Between 0.5 and 5 eV, a small sphere of it in water absorbs with its most prominent peak at 2.91 eV, where its cross-section for each volume is 54 μm² per μm³ and ε is −4.3 + 2.7i for the polarisation that absorbs most. The sphere's plasmon needs ε₁ near −3.5 and a small ε₂.", "From 2.73 eV to 4.21 eV, ε₁ is negative for one polarisation and positive for another, and that is the widest of several such stretches. But to count as hyperbolic it has to be larger in size than ε₂ in both, and no such range is 0.05 eV wide. Within that stretch it comes nearest at 3.36 eV, where ε is 1.7 + 8.2i across c and −4.2 + 5.0i along c."]}, "run_times": {"this_property": ["r²SCAN single point with independent-particle optics (6 atoms, 704 k-points, 99 bands, k·p interpolation between the k-points): 61 s on 4 vCPUs (AMD EPYC)."]}}